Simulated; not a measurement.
{"material": "amorphous Hf₈₀Ti₂₀ oxide", "family": "amorphous high-κ oxides", "design": {"base": "Hf", "second": "Ti", "second_percent": 20, "third": null, "third_percent": 0, "fourth": null, "fourth_percent": 0, "nitrogen": 0}, "nominal_atomic_percent": {"Hf": 26.67, "O": 66.67, "Ti": 6.67}, "method": "The learned potential PET-MAD-S 1.6 cooled 6 melts of about 102 atoms (starting temperature 4200 to 4500 K) at 93 to 98 K/ps, with its pressure corrected to DFT's, to 45% of their starting temperature, and then to 300 K in a few ps. r²SCAN+rVV10 then relaxed each glass's atoms and volume at 0 K. Springs kept the hot anions from pairing. So fast a quench leaves more disorder than a real glass has, and the composition may really crystallise or unmix. VASP then calculated the cells in r²SCAN+rVV10 at one k-point, without spin. A cell counts as relaxed if no force is over 0.15 eV/Å. A learned potential proposes how the ions follow a strain or a field, and directions in which it slides are pinned. That can leave one cell's modulus a fifth too high. The moduli are Voigt's averages, an upper bound. Neighbours are counted within 1.32 times the cation's usual distance to its three nearest anions, and their means are over the cations. The mean bond length averages each kind of bond's median. The formation energy is from the elements' crystals and molecules, whose runs had their own cutoff and k-meshes, with no correction. The electrons' responses are plain r²SCAN's. The spectrum is of independent electrons on a finer mesh, with the empty bands raised by HSE06's shift. Tauc's line is fitted where α is 30,000 to 200,000 per cm, and no gap is given where it ends well below the cells' lowest transitions. The index is at 633 nm, from ε∞ in a finite field, with that spectrum's dispersion.", "check_against_measurements": {"summary": "Against measurements on dense films and bulk glasses of oxides and oxynitrides, this method's mean error, and its root-mean-square error in a change, were: density 1% low and 5% (45 cases); Young's modulus 18% low and 21% (29 cases); index 1% high and 3% (34 cases); dielectric constant κ 3% low and 37% (76 cases); Tauc gap 13% low and 23% (31 cases, and 1 with no value). Over amorphous materials of all sorts, they were 1% high and 2% for 50 bond lengths, and 1% high and 13% for 53 coordination numbers. No formation energy or thermal conductivity was compared.", "properties": {"density": {"bar": "met", "least_change_taken_as_resolved": "12%"}, "Young's modulus": {"bar": "missed, with an error in a change of 21% (23% among films), against a bar of 11% and 64% for predicting no change", "least_change_taken_as_resolved": "26%"}, "refractive index": {"bar": "missed, with an error in a change of 4.1% among films, against a bar of 3.5% and 19% for predicting no change", "least_change_taken_as_resolved": "7%"}, "dielectric constant κ": {"bar": "missed, with an error in a change of 37% (45% among films), against a bar of 15% and 90% for predicting no change", "least_change_taken_as_resolved": "57%"}, "Tauc gap": {"bar": "missed, with an error in a change of 23%, against a bar of 9% and 39% for predicting no change", "least_change_taken_as_resolved": "26%"}, "mean bond length": {"bar": "missed, with an error in a change of 2.7% among films, against a bar of 2% and 22% for predicting no change", "least_change_taken_as_resolved": "4%"}, "mean coordination number": {"bar": "missed, with an error in a change of 13% (15% among films), against a bar of 10% and 69% for predicting no change", "least_change_taken_as_resolved": "17%"}}}, "density_g_per_cm3": {"mean": 8.432, "standard_error": 0.075, "cells": 6}, "youngs_modulus_gpa": {"mean": 138.586, "standard_error": 6.035, "cells": 6}, "refractive_index": {"mean": 2.154, "standard_error": 0.011, "cells": 4}, "static_dielectric_constant": {"mean": 21.754, "standard_error": 0.528, "cells": 4}, "tauc_gap_ev": {"mean": 4.365, "standard_error": 0.077, "cells": 4}, "mean_coordination": {"mean": 6.222, "standard_error": 0.055, "cells": 6}, "mean_bond_length_angstrom": {"mean": 2.072, "standard_error": 0.003, "cells": 6}, "formation_energy_ev_per_atom": {"mean": -3.638, "standard_error": 0.006, "cells": 6}, "reuss_lower_bound_on_youngs_modulus_gpa": 112.098, "neighbours": {"Hf": {"O": {"number": 6.401, "median_distance_angstrom": 2.104}}, "O": {"Hf": {"number": 2.554, "median_distance_angstrom": 2.104}, "Ti": {"number": 0.557, "median_distance_angstrom": 1.927}}, "Ti": {"O": {"number": 5.512, "median_distance_angstrom": 1.927}}}, "spectrum": {"note": "Near and below the gap it includes the defect states that so fast a quench leaves.", "photon_energy_ev": [3.4, 3.9, 4.4, 4.9, 5.4, 5.9, 6.4, 6.9, 7.4], "epsilon_2": [0.0, 0.001, 0.038, 0.354, 1.131, 1.969, 2.393, 3.039, 4.166]}, "notes_on_the_results": {"remarks": ["HSE06's highest filled and lowest empty levels at Γ, which may be a defect's, lie 3.96, 4.44, 4.29, 4.54 eV apart in the cells. It puts the six levels on each side of the gap 1.23 eV further apart, on average, than r²SCAN does.", "Tauc's line is fitted to the cells' mean r²SCAN spectrum of independent electrons, raised by that much, where α is 30,000 to 200,000 cm⁻¹. α first reaches 10,000 cm⁻¹ at 4.60 eV and 100,000 cm⁻¹ at 5.35 eV.", "The cells' own indices are 2.167, 2.177, 2.135, 2.136, and those cells' mean density is 8.483 g/cm³."]}, "run_times": ["melt and quench on the learned potential PET-MAD-S 1.6 (with VASP's single points, to correct its pressure), 6 runs (99 to 102 atoms): 4,249 to 9,764 s each on 4 vCPUs (AMD EPYC, Intel Xeon).", "r²SCAN+rVV10 relaxation in VASP, 6 runs (99 to 102 atoms): 347 to 1,188 s each on 16 vCPUs (AMD EPYC, Intel Xeon).", "r²SCAN response to a field in VASP, 4 runs (99 to 102 atoms): 1,578 to 2,287 s each on 16 vCPUs (AMD EPYC).", "r²SCAN+rVV10 force constants in VASP, 4 runs (99 to 102 atoms): 641 to 985 s each on 16 vCPUs (Intel Xeon).", "r²SCAN+rVV10 elastic constants in VASP, 6 runs (99 to 102 atoms): 1,037 to 2,859 s each on 16 vCPUs (AMD EPYC, Intel Xeon).", "HSE06 levels in VASP, 4 runs (99 to 102 atoms): 203 to 519 s each on 16 vCPUs (AMD EPYC, Intel Xeon).", "r²SCAN optical spectrum in VASP, 4 runs (99 to 102 atoms): 660 to 1,382 s each on 16 vCPUs (AMD EPYC, Intel Xeon)."]}